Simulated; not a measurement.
{"step": "Ru(acac)2(CO)2* → Ru(acac)(CO)2* + acac*", "covered_by": "C2H5*, 7 in the cell, or 4.4 a nm²", "abbreviations": {"acac": "acetylacetonate, C5H7O2"}, "face": "Ru(0001)", "about": "Part of a network of reactions for the thermal atomic layer deposition of Ru on itself. The slab was cut from the crystal at rev-vdW-DF2's lattice (a = 2.711, c = 4.276 Å), and is 6.4 Å thick, with its lowest 50% of atoms held. In rev-vdW-DF2's tests of this slab with Cl, CO and an adatom, a finer k-mesh than the energies' moved an energy of adsorption by up to 0.01 eV (0.5%), a wider cell (where the site was the same) by 0.01 eV (0.6%), and more held layers by 0.07 eV (3.3%), where the percentages are of those energies' mean size.", "method": "Plane-wave PAW DFT in our DFT code. rev-vdW-DF2 made the structures and vibrations, from starts that learned potentials proposed, and r²SCAN+rVV10, optB88-vdW and RPBE are single points on those structures. optB88-vdW is close kin to rev-vdW-DF2, so their agreement shows little. RPBE has no dispersion, so it binds large fragments too weakly, to the slab and to each other. A star marks what is adsorbed. Energies are electronic, with no zero-point energy unless they say so. PET-MAD ran with D3 dispersion. The slab is Ru100, with its lowest 50 atoms held, in a cell of 1.59 nm² by 27.5 Å, with a dipole correction. Its k-mesh is 2×2 shifted for structures and 3×3 shifted for energies, which are extrapolated from a Gaussian smearing of 0.2 eV. Each energy had a search for lower electronic states. rev-vdW-DF2's also tested for a magnet, and the other methods have spin only where it found one. In a bond or a structure the slab's atoms are marked (s) and the layer's (l), and z is from the slab's highest atom under the layer alone. Atoms count as bonded within 1.22 times the sum of their covalent radii plus 0.1 Å, and hollows of different stacking aren't told apart. Wavenumbers are with the slab held still, so by the reduced mass the stretch of a bond to one of its atoms is too low, by up to about half where that atom is much the lighter. The layer is held still too, so the stretch of a heavy atom's bond to one of its light atoms can be several times too low. The layer's copies are spectators, and whatever the equation names is added to them. Every structure has that same count, which stay whole on the slab but are arranged anew, and its energy is taken against the layer alone, as its own search arranged it, which needn't be the lowest way. What is added can squeeze the spectators into the rest of a small cell, which can cost more than on a wide face at this coverage. Only a metal atom that is added, bare or in a complex, may bond to spectators, and not if one of its ligands is their like. Any other bond to one counts as another species, and so as another step. Whether such a layer would form, or last at a process's temperature, isn't tested here. Each reactant and product is at its lowest found, in a cell of its own with the whole layer. But Ru(acac)2(CO)2* was sought by landing the free molecule, so a lower form may lie behind a barrier. A path may pass through such a form, and the values still count from the given one.", "the_layer_alone_in_rev-vdW-DF2": {"copies_by_their_bonds": {"C to 3 Ru; H to 1 Ru (×2)": 6, "C to 2 Ru; H to 1 Ru": 1}}, "search": "The learned potential PET-MAD began 32 scans, tried tops in 96 further arrangements of the spectators, and refined the lowest. DFT tried 2 of its lowest paths, and a lower one may exist. Moves between sites, of the spectators too, are taken to be faster than the step.", "known_errors": ["Against 15 barriers of small molecules on Ru, Rh, Ir and NiAl, derived from measurements (three are those of functionals that match molecular beams, one of them RPBE), the mean absolute error was 0.41 eV (46% of the mean size) in rev-vdW-DF2, 0.50 (55%) in r²SCAN+rVV10, 0.35 (39%) in optB88-vdW and 0.16 (18%) in RPBE. On average rev-vdW-DF2 put the 7 from the gas 0.56 eV (77%) too low, the 5 splittings on the surface 0.29 eV (31%) too low and the 3 recombinations 0.28 eV (22%) too high. In rev-vdW-DF2, 29 differences between them of over 0.2 eV (0.87 on average) were 58% off, and 86% had the right sign. So rev-vdW-DF2 missed our pass mark (0.2 eV and 25%, with differences under 50% off and 85% right in sign). RPBE met it. Trends between faces are barely tested. No measured case had a halogen, a precursor or a large ligand, or was on Mo or a silicide.", "In all 26 whole reactions that were checked against tabulated enthalpies (of metal halides, carbonyls and RuO₄), all four methods put the way from the gaseous precursor to the film too far uphill, by a mean 1.6 to 1.9 eV a molecule (47% to 57% of the mean size). Their spread doesn't show this error, and how it's shared among the steps is unknown.", "That check is of clean faces. Among spectators only two values were checked, water's binding among O on Ru and CO's barrier to burning among O on Rh (with 0.44 of a layer, against the measured 0.5), and the mean absolute error was 0.18 eV (20% of the mean size) in rev-vdW-DF2, 0.33 (37%) in r²SCAN+rVV10, 0.18 (21%) in optB88-vdW and 0.27 (30%) in RPBE. These are too few for a pass.", "A lower arrangement may exist. A fragment that is no step's reactant has seldom had such a start.", "Of 161 random states and tops on covered faces, a search twice as long from another seed found one lower by over 0.1 eV for 29 (18%), by 1.12 eV at most, and only a higher one for 25. It found one for 1 of the 2 that had none.", "In 14 random cases with no spin in the narrower cells, VASP's r²SCAN+rVV10 gave the saddles' heights over their two ends within 0.008 eV of this program's on average (1.0% of their mean size), and 0.04 eV at worst."], "outcome": "The top is a saddle that was converged on DFT's forces, with a negative curvature along its mode. DFT relaxations from its two sides gave the structures before and after it. Those could stop at 0.05 eV/Å, so either may be a shelf and no true minimum.", "top_above_the_reactants_eV": {"covered": {"rev-vdW-DF2": 1.5, "optB88-vdW": 1.38, "RPBE": 1.44}, "clean": {"rev-vdW-DF2": 0.7, "r²SCAN+rVV10": 0.76, "optB88-vdW": 0.62, "RPBE": 0.78}}, "top_above_the_free_molecule_eV": {"covered": {"rev-vdW-DF2": 0.08, "r²SCAN+rVV10": -0.39, "optB88-vdW": -0.36, "RPBE": 4.72, "range": "5.11 eV, 368% of their mean size (0.47 eV without RPBE)", "signs": "differ"}, "clean": {"rev-vdW-DF2": -2.18, "r²SCAN+rVV10": -2.94, "optB88-vdW": -2.14, "RPBE": 1.31}}, "rates": {"about": "By transition-state theory, at kT/h over the highest in free energy of the top and the two sides, with no tunnelling, diffusion or count of equivalent paths. Where two fragments meet, a constant is per site, and is to be multiplied by both coverages. The adsorbate's atoms vibrate harmonically on a rigid slab, with imaginary modes and those under 50 cm⁻¹ raised to that, which understates the entropy of what is loosely bound. They leave out the layer's own vibrations and the entropy of its arrangements. The products apart have no energy here, so no rise to them is counted.", "°C": [200, 300, 400], "forward": {"rev-vdW-DF2_zero_point_change_to_the_top_eV": -0.04, "rev-vdW-DF2_prefactor_over_the_top_at_300_°C_per_s": "7.0e+13", "log10_rate_constant_per_s": {"rev-vdW-DF2": [-1.7, 1.1, 3.0], "r²SCAN+rVV10": [-3.8, -0.7, 1.6], "optB88-vdW": [-0.5, 2.1, 3.9], "RPBE": [-1.1, 1.6, 3.5], "range": [3.3, 2.8, 2.3], "range_without_RPBE": [3.3, 2.8, 2.3]}}, "from_the_gas": {"about": "Of an ideal gas that is trapped at every collision, and then either leaves or takes this step, on 15 sites a nm². It assumes a free way to where the path begins, which may be a ready hole in the layer, so the real chance may be orders of magnitude lower.", "collisions_per_site_and_s_at_10_Pa": [4300.0, 3900.0, 3600.0], "log10_chance_per_collision_if_the_way_in_is_free": {"rev-vdW-DF2": [-9.1, -8.9, -8.8], "r²SCAN+rVV10": [-4.1, -4.8, -5.3], "optB88-vdW": [-4.4, -5.1, -5.5], "RPBE": [-58.4, -49.7, -43.5], "range": [54.3, 44.9, 38.2], "range_without_RPBE": [5.0, 4.1, 3.5]}}}, "in_rev-vdW-DF2": {"apart": {"Ru(acac)2(CO)2*": "Ru to 1 Ru; C to 1 Ru (×4); O to 1 Ru (×3)"}, "along_the_path": {"before": {"eV_against_the_top_on_the_structures_mesh": -1.27, "parting_Ru1–O7_Å": 2.12, "bonded": "Ru to 1 Ru; C to 1 Ru (×3); O to 1 Ru (×3); C to 3 Ru"}, "top": {"eV_against_the_top_on_the_structures_mesh": 0.0, "parting_Ru1–O7_Å": 2.86, "bonded": "Ru to 3 Ru; O to 1 Ru (×2); C to 1 Ru (×2); O to 2 Ru; C to 3 Ru"}, "after": {"eV_against_the_top_on_the_structures_mesh": -0.02, "parting_Ru1–O7_Å": 3.03, "bonded": "Ru to 3 Ru; O to 1 Ru (×2); C to 1 Ru (×2); O to 2 Ru; C to 3 Ru"}}, "at_the_top": {"bonds_to_the_slab_Å": {"Ru1–Ru(s)": [2.75, 2.87, 3.08], "O7–Ru(s)": [2.12], "C8–Ru(s)": [2.19], "C10–Ru(s)": [2.25], "O15–Ru(s)": [2.11, 2.19], "C32–Ru(s)": [2.06, 2.24, 2.31], "O33–Ru(s)": [2.1]}, "own_bonds_Å": {"C2–C6": 1.51, "C6–O7": 1.28, "C6–C8": 1.45, "C8–C10": 1.48, "C10–C11": 1.51, "C10–O15": 1.35, "C16–C20": 1.51, "Ru1–O21": 2.21, "C20–O21": 1.27, "C20–C22": 1.41, "C22–C24": 1.4, "C24–C25": 1.51, "Ru1–O29": 2.12, "C24–O29": 1.28, "Ru1–C30": 1.81, "C30–O31": 1.17, "Ru1–C32": 1.94, "C32–O33": 1.27}, "bader_charge_e": -1.47, "bader_charges_e": {"Ru1": 0.88, "C2": 0.01, "C6": 0.8, "O7": -1.12, "C8": -0.15, "C10": 0.51, "C11": 0.04, "O15": -1.04, "C16": 0.01, "C20": 0.78, "O21": -1.11, "C22": -0.07, "C24": 0.76, "C25": 0.02, "O29": -1.07, "C30": 0.91, "O31": -1.14, "C32": 0.32, "O33": -1.06}, "work_function_eV": {"the_layer_alone": 3.65, "with_it": 3.68}, "wavenumbers_cm-1": "66i 44 55 62 68 76 87 96 100 107 114 121 133 153 156 172 176 181 201 207 213 219 235 240 252 271 277 303 349 377 382 394 414 425 436 452 457 474 498 531 537 552 560 619 621 636 658 759 788 865 920 924 932 952 982 983 996 997 1002 1009 1012 1132 1157 1180 1246 1249 1312 1319 1327 1340 1341 1365 1392 1408 1408 1413 1416 1418 1423 1428 1435 1445 1504 1555 1888 2929 2944 2947 2961 2997 3002 3010 3032 3038 3046 3047 3072 3103 3107", "to_the_nearest_spectators_Å": ["H9–H(l) 1.85", "O33–H(l) 2.15", "O33–H(l) 2.23"]}}, "notes": ["On the clean face, the reactants are still whole on both sides of the saddle, so it only changes how they're bound.", "In RPBE the reactant lies above the free molecule at this structure, so barriers and rates from that state mean little there."], "doubts": ["The barrier to getting through the layer from the gas has no estimate here, and may be what limits this step."], "run_times": ["a search for a fragment's layers with the learned potential PET-MAD (226 atoms): 10,704 s on 16 vCPUs (Intel Xeon).", "anneals by molecular dynamics, and relaxations with a learned potential, and not DFT (149 atoms): 93 s on one shared H100.", "relaxations with a learned potential, and not DFT (149 atoms): 5 s on one shared H100.", "rev-vdW-DF2 relaxation of a slab in our DFT code, 5 runs (149 atoms): 205 to 1,363 s each on 16 vCPUs (AMD EPYC, Intel Xeon).", "rev-vdW-DF2 single point on a slab in our DFT code, with a search for lower electronic states, 3 runs (149 atoms): 79 to 1,358 s each on 16 vCPUs (AMD EPYC, Intel Xeon).", "a search for a fragment's poses with the learned potential PET-MAD (133 atoms): 1,183 s on 16 vCPUs (AMD EPYC).", "a search for a step's saddles with the learned potential PET-MAD, 3 runs (133 to 182 atoms): 2,497 to 4,558 s each on 16 vCPUs (AMD EPYC).", "a search for a fragment's poses among spectators with the learned potential PET-MAD (182 atoms): 1,578 s on 16 vCPUs (Intel Xeon).", "rev-vdW-DF2 search for a saddle and its ends in our DFT code, with the learned potential PET-MAD choosing the steps (182 atoms): 2,148 s on 16 vCPUs (AMD EPYC).", "r²SCAN+rVV10 single point on a slab in our DFT code, with a search for lower electronic states, 2 runs (149 to 182 atoms): 433 to 516 s each on 16 vCPUs (AMD EPYC).", "optB88-vdW single point on a slab in our DFT code, with a search for lower electronic states, 2 runs (149 to 182 atoms): 189 to 349 s each on 16 vCPUs (Intel Xeon).", "RPBE single point on a slab in our DFT code, with a search for lower electronic states, 2 runs (149 to 182 atoms): 115 to 273 s each on 16 vCPUs (AMD EPYC, Intel Xeon).", "a run of our DFT code that needed more memory (182 atoms): 459 s on 16 vCPUs (AMD EPYC).", "rev-vdW-DF2 single point on a slab in our DFT code, with a search for lower electronic states (182 atoms): 619 s on 32 vCPUs (AMD EPYC).", "rev-vdW-DF2 force constants of an adsorbate by finite differences in our DFT code, 6 runs (182 atoms): 1,405 to 2,945 s each on 16 vCPUs (AMD EPYC, Intel Xeon)."]}